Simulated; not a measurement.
{"material": "amorphous TiO₂", "defect": "interstitial Na", "method": "These results are calculated by density functional theory, in the hybrid HSE06 unless a key names another functional. The film is modelled by 6 periodic cells, with no surface, which were chosen from 8 for a low energy and a wide gap. First the learned potential PET-MAD-S 1.6 quenched them from the melt at about 50 K/ps, with springs to keep hot anions from pairing. r²SCAN then aged each by keeping whichever of over 100 local disturbances lowered it, and r²SCAN+rVV10 relaxed it to zero stress. Plain r²SCAN then relaxed its atoms once more. Each site is a random hollow of a cell. The film only relaxes about the defect, and isn't melted or annealed with it, so an impurity that was there during growth may be bonded otherwise. The search can move the defect by a bond or more, and to another place at each charge. Our plane-wave PAW DFT code relaxed each charge at fixed volume and spin, first in r²SCAN (500 eV) from distorted starts and from the neighbouring charges' structures, and then in HSE06 (450 eV) from the best of those, at Γ. Spin–orbit coupling and zero-point motion are left out. Charged cells have Kumagai and Oba's correction, and vertical levels that of Gake et al., both in our own code, with the film's dielectric constants from perturbation theory in r²SCAN, at Γ in one to three of its cells.", "known_error": "In our tests, mostly on vacancies, H and main-group guests in oxides and nitrides, a site's thermodynamic level in HSE06 moved by 0.05 eV in VASP at the same structures (root mean square), by 0.2 in a cell four times as large, and by 0.2 with 60% more starts, which moved a mean of six sites by 0.1. Most hardly moved, and a few by 1 eV or more. Those starts moved HSE06's vertical levels by 0.4 eV, and formation energies in both HSE06 and r²SCAN by 0.2, apart from two sites in Si₃N₄. Where we compared them, HSE06's gaps of such cells lay from about 1.5 eV under measured ones (SiO₂ and AlN) to about 1 over (Nb₂O₅), so whether a level near an edge is in a real film's gap isn't settled.", "check_against_measurements": "In HSE06, eleven vertical levels in amorphous oxides were 0.9 eV from measured absorption, photoemission and detrapping energies (root mean square), which misses our bar of 0.6, though an absorption also has the attraction that these leave out. The error in a change was 1.2 eV, against 2.1 for predicting none. HSE06's thermodynamic levels in two silicate glasses failed against redox potentials in melts: under 80% of pairs were in order, and changes were worse than predicting none. A melt compensates each charge and these cells don't, and the errors follow the defect's charge, by about 1 eV for each unit.", "definitions": "A level is the Fermi level at which two relaxed charges are equal in energy, whatever barrier lies between them. A vertical level keeps the atoms of its first charge, and has no attraction between electron and hole. Each method's edges are its own highest filled and lowest empty levels of the same cell with nothing added. They can be tail states, and they and the film's own traps can lie on the miscoordinated atoms that a fast quench leaves. U is the level at which a charge gains an electron less that at which it loses one. It is given only at sites where every carrier is on or beside the defect, and the spin on the Na changes in both steps with no bond between anions made or broken, so its mean needn't be the difference of the mean levels. A carrier counts as spread if under about half of it lies in a sphere of 15 atoms' volume. So small a cell can't hold a shallow, hydrogen-like state. A state with no unpaired electron is spin-restricted. Each method has its own state of each charge, which is the lowest that it found, except that one with a spread carrier has to be 0.7 eV lower to count, and one with a carrier trapped elsewhere 0.5 eV. Charges that weren't tried can be lower, as the film itself can trap further carriers. A bond is any contact within 0.45 Å of the covalent radii's sum that no third atom bridges at over 80°. Formation energies have the Fermi level at the method's own valence edge, and exchange atoms with bcc Na. They leave out what the glass itself gained, where undoing the defect shows a gain. If the Na held all the change, its formal valence would be the charge. An atom's spin or share is that in its Voronoi cell.", "charges_tried": ["+1", "0"], "site": "2 of 6", "place_angstrom": [1.25, 9.76, 8.71], "the_host_cells_atoms_by_number_of_bonds_in_r2scan": {"O": {"2": 16, "3": 46, "4": 10}, "Ti": {"5": 8, "6": 26, "7": 2}}, "structure_before_relaxing_made_from_the_r2scan_host": {"lattice_angstrom": [[10.793, -0.065, -0.27], [-0.067, 10.968, -0.284], [-0.276, -0.288, 10.715]], "positions_angstrom": {"O1": [7.68, 6.9, 1.8], "O2": [7.91, 8.21, 5.47], "O3": [10.62, 1.47, -0.19], "O4": [2.48, 8.18, 9.56], "O5": [7.06, 0.1, 5.81], "O6": [9.34, 9.24, 10.44], "O7": [0.48, 2.34, 2.52], "O8": [8.64, 2.74, 4.87], "O9": [9.69, 10.28, 5.7], "O10": [10.11, 0.92, 4.14], "O11": [2.57, 9.88, 7.36], "O12": [8.84, 8.46, 7.78], "O13": [8.07, 4.98, 10.7], "O14": [4.33, 8.24, 6.93], "O15": [4.32, 9.82, 9.29], "O16": [4.97, 2.05, 4.67], "O17": [9.86, 8.01, 3.84], "O18": [8.25, 10.81, 8.24], "O19": [2.88, 0.3, 4.16], "O20": [3.62, 3.24, 7.32], "O21": [2.43, 6.11, 8.13], "O22": [8.29, 9.58, 2.93], "O23": [10.29, 6.23, 5.7], "O24": [3.7, 8.66, 4.06], "O25": [3.19, 6.56, 1.28], "O26": [7.42, 1.4, 3.32], "O27": [0.3, 3.58, 5.52], "O28": [8.16, 3.48, 1.76], "O29": [2.38, 2.29, 10.95], "O30": [8.43, 4.74, 6.47], "O31": [6.6, 2.62, 6.76], "O32": [1.12, 6.57, 0.01], "O33": [5.7, 4.17, 8.3], "O34": [7.05, 7.51, 9.61], "O35": [1.03, 5.68, 3.93], "O36": [1.36, 1.11, 6.26], "O37": [6.39, 9.19, 7.71], "O38": [5.96, 7.65, 3.84], "O39": [5.81, 10.2, 2.46], "O40": [5.01, 2.38, 9.98], "O41": [9.69, 2.17, 7.36], "O42": [9.18, 0.67, 1.75], "O43": [7.97, 2.4, 9.58], "O44": [7.0, 10.34, -0.1], "O45": [4.77, 6.48, 9.31], "O46": [5.75, 0.61, 8.55], "O47": [2.72, 3.16, 4.46], "O48": [0.59, 8.34, 7.14], "O49": [8.39, 5.83, 3.86], "O50": [1.73, 4.38, 1.92], "O51": [5.93, 4.85, 0.42], "O52": [4.22, 0.58, 0.74], "O53": [0.42, 10.17, 2.49], "O54": [2.4, 7.18, 5.72], "O55": [1.58, -0.3, 0.36], "O56": [0.13, 0.1, 8.54], "O57": [4.55, 3.57, 2.22], "O58": [5.46, 7.79, 1.02], "O59": [10.3, 5.99, 1.4], "O60": [1.02, 9.45, 4.84], "O61": [9.71, 6.04, 8.53], "O62": [3.93, 5.65, 4.1], "O63": [3.25, 9.34, 1.69], "O64": [4.84, 5.87, 6.65], "O65": [3.21, 4.57, 9.9], "O66": [4.19, 0.79, 6.79], "O67": [9.92, 4.03, 3.16], "O68": [1.45, 7.81, 3.03], "O69": [10.62, 3.69, 10.07], "O70": [6.11, 4.32, 4.86], "O71": [7.11, 6.44, 7.26], "O72": [6.73, 1.64, 0.95], "Ti73": [6.8, 1.71, 5.08], "Ti74": [9.37, 1.26, 8.88], "Ti75": [3.12, 1.49, 5.43], "Ti76": [2.88, 6.72, -0.52], "Ti77": [1.0, 2.9, 0.78], "Ti78": [0.69, 7.38, 4.84], "Ti79": [9.46, 4.66, 4.98], "Ti80": [4.55, 10.14, 7.52], "Ti81": [5.34, 11.38, 10.14], "Ti82": [0.75, 10.3, 6.89], "Ti83": [3.88, 4.9, 8.06], "Ti84": [4.17, 7.09, 5.09], "Ti85": [10.0, 9.93, 3.7], "Ti86": [7.85, 7.73, 3.62], "Ti87": [5.73, 7.37, 8.01], "Ti88": [4.15, 3.65, 0.41], "Ti89": [9.19, 2.19, 3.0], "Ti90": [4.51, 3.84, 3.96], "Ti91": [1.5, 6.31, 1.97], "Ti92": [8.02, 9.75, 6.44], "Ti93": [6.54, 4.63, 6.6], "Ti94": [3.15, 10.07, -0.01], "Ti95": [9.02, 6.75, 7.08], "Ti96": [10.62, 10.78, 0.53], "Ti97": [1.13, 3.84, 3.64], "Ti98": [7.22, 3.37, 0.14], "Ti99": [9.9, 5.3, 10.18], "Ti100": [4.94, 8.68, 2.54], "Ti101": [7.38, 0.04, 2.01], "Ti102": [5.18, 2.3, 7.91], "Ti103": [2.29, 7.95, 7.55], "Ti104": [6.54, 6.63, 0.21], "Ti105": [10.45, 1.89, 5.76], "Ti106": [2.18, 9.62, 3.31], "Ti107": [7.88, 9.18, 9.34], "Ti108": [8.73, 5.3, 2.02], "Na109": [1.25, 9.76, 8.71]}}, "gap_in_hse06_ev": 4.27, "gap_in_r2scan_ev": 3.01, "levels": [{"charges": "+1/0", "above_valence_edge_in_hse06_ev": 3.58, "below_conduction_edge_in_hse06_ev": 0.69, "above_valence_edge_in_r2scan_ev": 2.85, "notes_on_hse06": ["Here a carrier lies mainly on the film's atoms beyond the defect's first neighbours at charge 0, in a trap that the film has anyway or that the defect made."]}], "states_in_hse06": [{"charge": "+1", "unpaired_electrons": 0, "lowest_of_the_charges_tried_at_fermi_levels": "below 3.58 eV", "formation_energy_in_r2scan_ev": -4.97, "correction_included_in_hse06_ev": 0.16, "bonds_of_the_added_Na": "O at 2.25, O at 2.30, O at 2.42, O at 2.44, O at 2.49, O at 2.52, O at 2.56 Å", "unpaired_electrons_tried_in_either_method": [0], "starts": {"HSE06": 1, "r²SCAN": 6}, "largest_force_ev_per_angstrom": 0.036, "relaxed_positions_of_atoms_that_moved_over_0.15_angstrom": {"O55": [1.51, -0.47, 0.36], "Na109": [0.06, 8.37, 9.46]}}, {"charge": "0", "unpaired_electrons": 1, "carriers": "some trapped elsewhere in the film", "lowest_of_the_charges_tried_at_fermi_levels": "above 3.58 eV", "formation_energy_in_r2scan_ev": -2.12, "bonds_of_the_added_Na": "O at 2.24, O at 2.28, O at 2.42, O at 2.45, O at 2.48, O at 2.55, O at 2.55 Å", "atoms_with_most_spin": [{"atom": "Ti89", "spin": 0.73, "from_the_added_atom_angstrom": 6.6, "bonds": "O at 2.01, O at 2.03, O at 2.04, O at 2.04, O at 2.09, O at 2.10, O at 2.19 Å"}], "unpaired_electrons_tried_in_either_method": [1], "starts": {"HSE06": 2, "r²SCAN": 14}, "largest_force_ev_per_angstrom": 0.031, "relaxed_positions_of_atoms_that_moved_over_0.15_angstrom": {"O55": [1.53, -0.46, 0.35], "Na109": [0.07, 8.35, 9.44]}}]}